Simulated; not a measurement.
{"material": "amorphous SiO₂/largely crystalline HfO₂ with an oxide layer of 75% Ti and 25% Yb", "family": "dipole layers between amorphous silica and largely crystalline hafnia", "design": {"dopant": "Ti", "codopant": "Yb", "share": 25}, "added_cations_1e14_per_cm2": {"Ti": 5.44, "Yb": 1.81}, "method": "Learned potentials made this structure. NEP89 quenched the two films, and PET-MAD relaxed them, and then, with every mass set to 25 u, melted the middle of the stack at 5000 K, held it at 3200 K for 4.5 ps, cooled it to 1400 K in 9 ps and then to 100 K, and relaxed it. r²SCAN in VASP at 420 eV (PAW, Γ point, dipole correction) then relaxed it for up to 12 steps, towards 0.12 eV/Å. Atoms tagged 0 stayed where the potentials put them, and those tagged 2 moved as one body. A threshold shift is the vacuum step of a blank, which is the same stack with a layer of HfO₂, less this stack's. The learned potential is poor for open 4f shells, so it melted Lu in place of Yb, and only the DFT relaxation tells the two apart. There Yb is trivalent, with its 4f electrons held in the core, so their levels are left out of the gap. Our DFT code has no PAW file of Eu, Gd or Yb with 4f in the core, so VASP calculated these cells. The undoped ones are our DFT code's.", "check_against_measurements": "This method missed its check: for six elements, differences between mean shifts were 0.32 V off, where 0.25 was allowed and predicting no change gives 0.44. That supports a large change's direction, and not its size. The other quantities are unchecked. Measured with Ti alone, in other stacks: about +0.25 V for 1 nm of its oxide (Maeng et al., Applied Physics Letters 96, 082905, 2010). No measured shift was compared for Yb.", "limits": "There is no silicon channel, gate metal or fixed charge, and the layer was put at the interface by hand. The potentials have no explicit long-range electrostatics. PET-MAD's energies favour large dipoles more than r²SCAN's do, so it probably exaggerates differences between layers. The slab's free faces can set its gap. The melt's height is fixed by an assumed volume for each oxide, which the added thickness mostly repeats.", "note": "This is one small glass. Its step scatters from glass to glass by 0.6 to 1.2 V, depending on the layer, so only the mean of many is a prediction. A state's shares are of its weight inside VASP's PAW spheres, and another division would give other shares.", "zero_of_the_shifts": "The blank only adds HfO₂ to HfO₂, which should shift nothing, yet its vacuum step lies 0.26 ± 0.05 V from that of the stack with no layer, for an unknown cause. So the zero of these shifts is unsure by about that much, and those from the blank were mostly more negative than the measured ones. This layer's mean shift is negative from the blank and positive from the stack with no layer, so the calculation doesn't show which way it moves a threshold.", "threshold_shift_of_all_cells_V": {"mean": -0.087, "standard_error": 0.07, "cells": 126, "mean_from_the_stack_with_no_layer": 0.182}, "r2SCAN": {"vacuum_step_hafnia_less_silica_eV": -2.473, "slab_gap_eV": 2.969, "highest_filled_state_shares": {"O": 0.97, "Si": 0.0, "Hf": 0.0, "Ti": 0.0, "Yb": 0.02}, "lowest_empty_state_shares": {"O": 0.11, "Si": 0.0, "Hf": 0.06, "Ti": 0.82, "Yb": 0.01}, "threshold_shift_V": 1.457, "largest_force_left_eV_per_angstrom": 0.102, "dopants": {"Ti": {"effective_coordination_number": 4.26, "oxygen_bond_angstrom": 1.887, "share_of_its_oxygens_on_Si": 0.2, "share_of_its_oxygens_on_Hf": 0.6}, "Yb": {"effective_coordination_number": 5.33, "oxygen_bond_angstrom": 2.205, "share_of_its_oxygens_on_Si": 0.42, "share_of_its_oxygens_on_Hf": 0.33}}, "Si_O_Si_bridges": 43, "oxygens_on_one_Si": 10, "O_O_bonds": 0}, "structure_from_the_learned_potentials": {"cell_angstrom": [10.5, 10.5, 29.0], "elements": "O Si O O O Si Si Si Si O O Si O O O O Si O O O O O O Si O Si O O O O O Si O O O O Si O O Si O O Si O Si Si O O O Si Si Si Si O Si Si O Si O O O Si Si O O O O O O O O O O Hf O O O Hf Hf Hf O O O Hf O O O O Hf Hf Hf Hf O Hf Hf O O O O O Hf Hf O O O Hf Hf Hf O O O O O O O Hf O O O O O O O Hf O O Hf Hf Hf O O Hf O O O O Hf O O O O O O Hf Ti O O O O O O Ti O Yb O O Yb O O Ti Ti Ti O Ti O O O", "tags": "10011101111111000001100011010111011110101011100001010001110100000111000122221112212121111111212211222121222122221112111221121212211122112211221211111111111111111111111", "positions_angstrom": [[5.454, 8.991, 12.501], [4.524, 10.298, 5.883], [1.972, 4.996, 6.429], [2.958, 0.015, 9.46], [2.182, 4.955, 10.775], [5.063, 2.051, 14.754], [3.104, 3.962, 7.0], [9.125, 8.185, 13.305], [5.446, 10.133, 11.415], [0.943, 8.462, 10.392], [8.222, 7.007, 12.561], [0.995, 9.302, 11.797], [4.205, 0.695, 11.596], [7.433, 2.648, 10.098], [4.598, 0.019, 7.521], [3.506, 0.895, 5.22], [0.924, 6.164, 6.894], [7.426, 4.479, 6.276], [9.435, 8.549, 8.593], [9.06, 4.544, 12.401], [6.821, 0.498, 11.477], [1.912, 10.171, 6.825], [0.801, 6.593, 8.464], [9.848, 1.529, 6.228], [1.953, 8.636, 12.956], [8.615, 5.807, 11.494], [3.828, 8.836, 5.659], [9.076, 1.901, 11.955], [4.62, 3.964, 6.332], [1.695, 8.555, 16.129], [4.642, 4.068, 10.951], [10.453, 7.548, 9.478], [3.237, 8.404, 8.178], [5.294, 2.943, 13.414], [3.156, 4.191, 13.104], [0.021, 4.352, 18.332], [2.833, 0.935, 10.757], [7.57, 10.186, 7.476], [5.418, 5.638, 13.0], [2.565, 8.672, 6.703], [9.928, 9.221, 12.328], [9.697, 3.078, 6.634], [4.712, 4.26, 12.616], [1.322, 5.998, 13.03], [1.821, 4.629, 12.33], [2.15, 1.126, 6.103], [9.974, 0.565, 7.541], [9.91, 5.659, 6.51], [6.497, 2.114, 6.864], [3.273, 4.002, 10.034], [7.138, 0.727, 6.293], [8.034, 1.34, 10.845], [8.919, 4.444, 6.982], [8.658, 4.427, 8.601], [4.135, 9.626, 8.806], [7.337, 4.139, 9.507], [5.296, 9.424, 9.9], [9.767, 3.11, 12.794], [6.092, 4.233, 8.478], [1.522, 0.33, 11.546], [2.488, 2.455, 6.999], [8.942, 10.105, 8.359], [6.124, 3.7, 6.935], [1.508, 7.546, 6.22], [8.492, 1.073, 5.448], [7.338, 5.3, 10.636], [8.77, 0.336, 9.797], [9.66, 6.536, 10.491], [3.309, 4.565, 8.465], [6.03, 0.002, 5.347], [0.724, 1.404, 5.37], [2.717, 2.467, 10.22], [3.496, 2.915, 21.962], [5.246, 4.032, 22.243], [10.499, 5.442, 21.761], [5.239, 5.402, 23.712], [8.796, 9.554, 20.164], [8.677, 3.338, 18.278], [6.982, 0.603, 19.695], [6.999, 1.448, 23.353], [6.997, 0.192, 21.771], [10.233, 1.905, 17.859], [1.745, 0.152, 23.725], [3.517, 9.735, 15.801], [6.994, 8.166, 21.954], [5.228, 9.651, 20.015], [1.715, 9.613, 20.033], [1.474, 1.641, 19.727], [1.76, 8.445, 18.301], [3.34, 0.758, 19.603], [0.229, 5.78, 19.693], [5.149, 3.206, 18.037], [3.484, 5.442, 21.762], [6.895, 5.744, 19.771], [8.75, 4.03, 22.246], [8.743, 5.405, 23.713], [1.869, 4.374, 20.017], [8.673, 1.658, 19.79], [8.752, 0.153, 23.723], [5.247, 0.153, 23.726], [5.244, 9.283, 22.253], [3.606, 5.65, 19.655], [3.493, 0.191, 21.769], [3.714, 7.61, 17.626], [10.499, 2.915, 21.964], [3.49, 6.694, 23.347], [1.747, 4.033, 22.25], [10.34, 0.47, 19.592], [10.498, 0.193, 21.765], [10.492, 8.167, 21.957], [5.25, 2.595, 23.773], [1.739, 7.846, 23.776], [8.787, 6.738, 19.926], [5.154, 6.941, 19.867], [4.004, 7.951, 14.892], [3.498, 1.446, 23.353], [6.836, 4.588, 18.107], [2.032, 6.921, 19.699], [10.36, 7.653, 14.297], [1.749, 2.595, 23.78], [5.244, 7.843, 23.775], [9.8, 2.723, 14.363], [8.557, 4.261, 20.073], [6.991, 6.696, 23.342], [0.127, 7.204, 18.254], [6.989, 5.441, 21.757], [5.422, 8.538, 18.377], [8.744, 9.283, 22.249], [10.498, 1.444, 23.353], [2.552, 5.94, 15.425], [4.065, 5.038, 17.748], [8.824, 8.188, 18.554], [7.0, 2.916, 21.959], [8.74, 7.845, 23.774], [6.943, 7.172, 18.231], [5.228, 4.314, 20.104], [1.742, 9.283, 22.25], [3.492, 8.166, 21.963], [10.391, 9.625, 18.033], [5.263, 1.638, 19.56], [1.743, 5.403, 23.724], [8.748, 2.596, 23.78], [1.489, 2.897, 16.468], [10.492, 6.697, 23.347], [7.588, 5.969, 16.657], [3.161, 10.134, 17.913], [8.846, 0.507, 16.092], [4.942, 2.963, 16.1], [7.258, 9.751, 18.184], [8.057, 8.809, 14.31], [3.284, 2.504, 18.434], [7.107, 0.464, 16.434], [8.612, 4.524, 16.508], [10.067, 9.222, 15.797], [8.684, 7.483, 16.589], [3.907, 0.884, 14.8], [6.024, 7.498, 13.744], [5.42, 9.649, 16.569], [0.799, 3.381, 12.353], [1.406, 3.001, 18.249], [4.043, 6.328, 16.214], [1.746, 7.287, 14.227], [0.894, 0.406, 15.308], [0.074, 1.848, 15.792], [5.975, 6.248, 15.747], [7.031, 1.9, 17.738], [6.468, 1.222, 14.97]]}, "structure_after_r2SCAN": {"cell_angstrom": [10.5, 10.5, 29.0], "elements": "O Si O O O Si Si Si Si O O Si O O O O Si O O O O O O Si O Si O O O O O Si O O O O Si O O Si O O Si O Si Si O O O Si Si Si Si O Si Si O Si O O O Si Si O O O O O O O O O O Hf O O O Hf Hf Hf O O O Hf O O O O Hf Hf Hf Hf O Hf Hf O O O O O Hf Hf O O O Hf Hf Hf O O O O O O O Hf O O O O O O O Hf O O Hf Hf Hf O O Hf O O O O Hf O O O O O O Hf Ti O O O O O O Ti O Yb O O Yb O O Ti Ti Ti O Ti O O O", "tags": "10011101111111000001100011010111011110101011100001010001110100000111000122221112212121111111212211222121222122221112111221121212211122112211221211111111111111111111111", "positions_angstrom": [[5.272, 9.154, 12.522], [4.524, 10.298, 5.883], [1.972, 4.996, 6.429], [2.944, 0.036, 9.429], [2.031, 5.006, 10.717], [4.824, 2.221, 14.659], [3.104, 3.962, 7.0], [8.957, 8.32, 13.165], [5.369, 10.261, 11.403], [0.931, 8.475, 10.382], [8.083, 7.108, 12.462], [0.892, 9.397, 11.726], [4.133, 0.828, 11.543], [7.396, 2.683, 10.104], [4.598, 0.019, 7.521], [3.506, 0.895, 5.22], [0.924, 6.164, 6.894], [7.426, 4.479, 6.276], [9.435, 8.549, 8.593], [8.965, 4.633, 12.329], [6.775, 0.567, 11.494], [1.912, 10.171, 6.825], [0.801, 6.593, 8.464], [9.848, 1.529, 6.228], [1.8, 8.8, 12.961], [8.52, 5.892, 11.427], [3.828, 8.836, 5.659], [9.066, 1.956, 11.91], [4.62, 3.964, 6.332], [1.454, 8.76, 16.045], [4.51, 4.194, 10.932], [10.45, 7.556, 9.459], [3.237, 8.404, 8.178], [5.113, 3.119, 13.348], [3.044, 4.495, 13.091], [-0.255, 4.591, 18.231], [2.759, 1.0, 10.684], [7.57, 10.186, 7.476], [5.35, 5.803, 12.925], [2.565, 8.672, 6.703], [9.802, 9.319, 12.199], [9.697, 3.078, 6.634], [4.588, 4.452, 12.561], [1.092, 6.154, 12.909], [1.684, 4.779, 12.288], [2.15, 1.126, 6.103], [9.974, 0.565, 7.541], [9.91, 5.659, 6.51], [6.497, 2.114, 6.864], [3.161, 4.061, 10.014], [7.138, 0.727, 6.293], [8.002, 1.369, 10.827], [8.919, 4.444, 6.982], [8.658, 4.427, 8.601], [4.135, 9.626, 8.806], [7.327, 4.162, 9.491], [5.276, 9.487, 9.926], [9.665, 3.214, 12.737], [6.092, 4.233, 8.478], [1.426, 0.409, 11.449], [2.488, 2.455, 6.999], [8.942, 10.105, 8.359], [6.124, 3.7, 6.935], [1.508, 7.546, 6.22], [8.492, 1.073, 5.448], [7.26, 5.368, 10.569], [8.726, 0.345, 9.793], [9.614, 6.586, 10.468], [3.309, 4.565, 8.465], [6.03, 0.002, 5.347], [0.724, 1.404, 5.37], [2.609, 2.529, 10.176], [3.22, 3.23, 21.799], [4.971, 4.347, 22.08], [10.224, 5.757, 21.598], [4.964, 5.718, 23.549], [8.534, 9.837, 20.018], [8.415, 3.586, 18.16], [6.725, 0.877, 19.546], [6.723, 1.764, 23.19], [6.721, 0.507, 21.608], [9.967, 2.149, 17.746], [1.47, 0.467, 23.562], [3.244, 9.934, 15.672], [6.718, 8.481, 21.79], [4.944, 9.934, 19.871], [1.451, 9.893, 19.898], [1.214, 1.899, 19.601], [1.493, 8.704, 18.178], [3.083, 1.012, 19.447], [-0.041, 6.053, 19.54], [4.891, 3.455, 17.917], [3.209, 5.758, 21.598], [6.624, 6.002, 19.617], [8.474, 4.345, 22.083], [8.467, 5.72, 23.55], [1.615, 4.662, 19.874], [8.413, 1.925, 19.662], [8.476, 0.468, 23.56], [4.971, 0.468, 23.563], [4.968, 9.598, 22.09], [3.343, 5.956, 19.497], [3.218, 0.506, 21.606], [3.459, 7.822, 17.56], [10.223, 3.23, 21.801], [3.214, 7.009, 23.184], [1.471, 4.348, 22.086], [10.079, 0.741, 19.445], [10.222, 0.508, 21.602], [10.217, 8.482, 21.794], [4.974, 2.91, 23.609], [1.463, 8.161, 23.613], [8.518, 7.0, 19.772], [4.902, 7.214, 19.743], [3.803, 8.111, 14.855], [3.222, 1.761, 23.19], [6.587, 4.818, 17.978], [1.751, 7.19, 19.562], [10.137, 7.79, 14.22], [1.474, 2.91, 23.617], [4.969, 8.158, 23.612], [9.548, 2.901, 14.32], [8.277, 4.535, 19.936], [6.716, 7.011, 23.179], [-0.145, 7.466, 18.121], [6.714, 5.756, 21.594], [5.158, 8.782, 18.264], [8.469, 9.598, 22.086], [10.223, 1.759, 23.19], [2.264, 6.12, 15.388], [3.835, 5.268, 17.637], [8.563, 8.456, 18.426], [6.725, 3.231, 21.796], [8.464, 8.16, 23.61], [6.687, 7.428, 18.106], [4.955, 4.605, 19.966], [1.467, 9.598, 22.087], [3.216, 8.481, 21.799], [10.142, 9.875, 17.906], [5.01, 1.903, 19.408], [1.468, 5.718, 23.56], [8.472, 2.911, 23.616], [1.241, 3.128, 16.364], [10.217, 7.012, 23.183], [7.355, 6.209, 16.55], [2.886, 10.373, 17.767], [8.615, 0.679, 15.997], [4.69, 3.128, 16.009], [6.981, 9.985, 18.08], [7.878, 8.978, 14.136], [3.03, 2.748, 18.32], [6.866, 0.663, 16.34], [8.392, 4.766, 16.41], [9.839, 9.426, 15.655], [8.422, 7.768, 16.473], [3.655, 1.074, 14.683], [5.902, 7.652, 13.676], [5.136, 9.869, 16.47], [0.728, 3.486, 12.423], [1.157, 3.263, 18.152], [3.799, 6.568, 16.097], [1.498, 7.405, 14.156], [0.691, 0.599, 15.214], [-0.155, 2.036, 15.718], [5.754, 6.447, 15.654], [6.797, 2.134, 17.615], [6.229, 1.392, 14.864]]}, "run_times": ["melt and quench of 2 cells with the learned potential PET-MAD, 64 runs (167 atoms): 2,597 to 5,814 s each on 4 vCPUs (AMD EPYC, Intel Xeon).", "r²SCAN relaxation in VASP, 128 runs (167 atoms): 1,083 to 16,173 s each on 16 vCPUs (AMD EPYC, Intel Xeon).", "HSE06 single point in VASP, 4 runs (167 atoms): 1,856 to 2,210 s each on 16 vCPUs (AMD EPYC, Intel Xeon)."]}